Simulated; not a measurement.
{"step": "Mo((CH3)3CN)* → Mo* + (CH3)3CN*", "covered_by": "O*, 12 in the cell, or 10.7 a nm²", "face": "Mo(110)", "about": "Part of a network of reactions for the thermal atomic layer deposition of Mo on itself. The slab was cut from the crystal at rev-vdW-DF2's lattice (a = 3.149 Å), and is 6.7 Å thick, with its lowest 50% of atoms held. In rev-vdW-DF2's tests of this slab with Cl, CO and an adatom, a finer k-mesh than the energies' moved an energy of adsorption by up to 0.03 eV (1.5%), a wider cell (where the site was the same) by 0.02 eV (0.8%), and more held layers by 0.02 eV (0.9%), where the percentages are of those energies' mean size. ", "method": "Plane-wave PAW DFT in our DFT code. rev-vdW-DF2 made the structures and vibrations, from starts that learned potentials proposed, and r²SCAN+rVV10, optB88-vdW and RPBE are single points on those structures. optB88-vdW is close kin to rev-vdW-DF2, so their agreement shows little. RPBE has no dispersion, so it binds large fragments too weakly, to the slab and to each other. A star marks what is adsorbed. Energies are electronic, with no zero-point energy unless they say so. PET-MAD ran with D3 dispersion. The slab is Mo64, with its lowest 32 atoms held, in a cell of 1.12 nm² by 25 Å, with a dipole correction. Its k-mesh is 2×2 shifted for structures and 3×3 for energies, which are extrapolated from a Gaussian smearing of 0.2 eV. Each energy had a search for lower electronic states. rev-vdW-DF2's also tested for a magnet, and the other methods have spin only where it found one. In a bond or a structure the slab's atoms are marked (s) and the layer's (l), and z is from the slab's highest atom under the layer alone. Atoms count as bonded within 1.22 times the sum of their covalent radii plus 0.1 Å, and hollows of different stacking aren't told apart. Wavenumbers are with the slab held still, so by the reduced mass the stretch of a bond to one of its atoms is too low, by up to about half where that atom is much the lighter. The layer is held still too, so the stretch of a heavy atom's bond to one of its light atoms can be several times too low. The layer's copies are spectators, and whatever the equation names is added to them. Every structure has that same count, which stay whole on the slab but are arranged anew, and its energy is taken against the layer alone, as its own search arranged it, which needn't be the lowest way. What is added can squeeze the spectators into the rest of a small cell, which can cost more than on a wide face at this coverage. Only a metal atom that is added, bare or in a complex, may bond to spectators, and not if one of its ligands is their like. Any other bond to one counts as another species, and so as another step. Whether such a layer would form, or last at a process's temperature, isn't tested here. Each reactant and product is at its lowest found, in a cell of its own with the whole layer.", "the_layer_alone_in_rev-vdW-DF2": {"copies_by_their_bonds": {"O to 3 Mo": 11, "O to 4 Mo": 1}}, "search": "The learned potential PET-MAD began 18 scans and 40 guesses with the bonds half made, tried tops in 64 further arrangements of the spectators, and refined the lowest. A further search put DFT's top on the clean face among the spectators. DFT tried only the lowest few paths, and a lower one may exist. Moves between sites, of the spectators too, are taken to be faster than the step.", "known_errors": ["Against 15 barriers of small molecules on Ru, Rh, Ir and NiAl, derived from measurements (three are those of functionals that match molecular beams, one of them RPBE), the mean absolute error was 0.41 eV (46% of the mean size) in rev-vdW-DF2, 0.50 (55%) in r²SCAN+rVV10, 0.35 (39%) in optB88-vdW and 0.16 (18%) in RPBE. On average rev-vdW-DF2 put the 7 from the gas 0.56 eV (77%) too low, the 5 splittings on the surface 0.29 eV (31%) too low and the 3 recombinations 0.28 eV (22%) too high. In rev-vdW-DF2, 29 differences between them of over 0.2 eV (0.87 on average) were 58% off, and 86% had the right sign. So rev-vdW-DF2 missed our pass mark (0.2 eV and 25%, with differences under 50% off and 85% right in sign). RPBE met it. Trends between faces are barely tested. No measured case had a halogen, a precursor or a large ligand, or was on Mo or a silicide.", "In all 26 whole reactions that were checked against tabulated enthalpies (of metal halides, carbonyls and RuO₄), all four methods put the way from the gaseous precursor to the film too far uphill, by a mean 1.6 to 1.9 eV a molecule (47% to 57% of the mean size). Their spread doesn't show this error, and how it's shared among the steps is unknown.", "That check is of clean faces. Among spectators only two values were checked, water's binding among O on Ru and CO's barrier to burning among O on Rh (with 0.44 of a layer, against the measured 0.5), and the mean absolute error was 0.18 eV (20% of the mean size) in rev-vdW-DF2, 0.33 (37%) in r²SCAN+rVV10, 0.18 (21%) in optB88-vdW and 0.27 (30%) in RPBE. These are too few for a pass.", "A lower arrangement may exist. A fragment that is no step's reactant has seldom had such a start.", "Of 161 random states and tops on covered faces, a search twice as long from another seed found one lower by over 0.1 eV for 29 (18%), by 1.12 eV at most, and only a higher one for 25. It found one for 1 of the 2 that had none.", "In 14 random cases with no spin in the narrower cells, VASP's r²SCAN+rVV10 gave the saddles' heights over their two ends within 0.008 eV of this program's on average (1.0% of their mean size), and 0.04 eV at worst."], "top_above_the_reactants_eV": {"covered": {"r²SCAN+rVV10": 0.28, "optB88-vdW": 0.31, "RPBE": 0.52}}, "top_above_the_products_eV": {"covered": {"r²SCAN+rVV10": 0.73, "optB88-vdW": 0.79, "RPBE": 1.03}}, "reaction_energy_eV": {"covered": {"rev-vdW-DF2": -0.48, "r²SCAN+rVV10": -0.45, "optB88-vdW": -0.48, "RPBE": -0.51, "range": "0.06 eV, 12% of their mean size (0.03 eV without RPBE)", "signs": "agree"}, "clean": {"rev-vdW-DF2": -0.11, "r²SCAN+rVV10": -0.09, "optB88-vdW": -0.13, "RPBE": -0.23}}, "rates": {"about": "By transition-state theory, at kT/h over the highest in free energy of the top and the two sides, with no tunnelling, diffusion or count of equivalent paths. Where two fragments meet, a constant is per site, and is to be multiplied by both coverages. The adsorbate's atoms vibrate harmonically on a rigid slab, with imaginary modes and those under 50 cm⁻¹ raised to that, which understates the entropy of what is loosely bound. They leave out the layer's own vibrations and the entropy of its arrangements.", "°C": [200, 300, 400], "forward": {"rev-vdW-DF2_zero_point_change_to_the_top_eV": -0.01, "rev-vdW-DF2_prefactor_over_the_top_at_300_°C_per_s": "8.8e+11", "log10_rate_constant_per_s": {"rev-vdW-DF2": [8.9, 9.4, 9.8], "r²SCAN+rVV10": [9.0, 9.5, 9.9], "optB88-vdW": [8.8, 9.3, 9.7], "RPBE": [6.5, 7.4, 8.1], "range": [2.5, 2.1, 1.8], "range_without_RPBE": [0.2, 0.2, 0.2]}}, "backward": {"rev-vdW-DF2_zero_point_change_to_the_top_eV": -0.02, "rev-vdW-DF2_prefactor_over_the_top_at_300_°C_per_s": "1.5e+12", "log10_rate_constant_per_s": {"rev-vdW-DF2": [4.2, 5.6, 6.6], "r²SCAN+rVV10": [4.7, 6.0, 6.9], "optB88-vdW": [4.0, 5.4, 6.4], "RPBE": [1.4, 3.3, 4.6], "range": [3.3, 2.7, 2.3], "range_without_RPBE": [0.7, 0.6, 0.5]}}}, "in_rev-vdW-DF2": {"apart": {"Mo((CH3)3CN)*": "Mo to 5 Mo; N to 2 Mo; Mo to a spectator's O", "Mo*": "Mo to 4 Mo; Mo to a spectator's O (×2)", "(CH3)3CN*": "N to 4 Mo"}, "along_the_path": {"before": {"eV_against_the_top_on_the_structures_mesh": -0.16, "parting_Mo1–C11_Å": 2.83, "bonded": "Mo to 4 Mo; N to 3 Mo; Mo to a spectator's O"}, "top": {"eV_against_the_top_on_the_structures_mesh": 0.0, "parting_Mo1–C11_Å": 2.95, "bonded": "Mo to 4 Mo; N to 3 Mo; Mo to a spectator's O"}}, "at_the_top": {"bonds_to_the_slab_Å": {"Mo1–Mo(s)": [2.44, 2.46, 2.74, 2.75], "N15–Mo(s)": [2.1, 2.1, 2.14]}, "own_bonds_Å": {"C2–C6": 1.54, "C6–C7": 1.53, "C6–C11": 1.54, "C6–N15": 1.5}, "bader_charge_e": -0.22, "bader_charges_e": {"Mo1": 0.55, "C2": 0.01, "C6": 0.33, "C7": 0.01, "C11": -0.0, "N15": -1.19}, "work_function_eV": {"the_layer_alone": 5.94, "with_it": 4.78}, "wavenumbers_cm-1": "59 99 109 121 176 219 225 233 237 270 296 352 374 408 500 515 535 760 872 881 901 922 987 1009 1139 1182 1196 1319 1344 1369 1396 1424 1435 1448 1452 1459 2703 2940 2948 2971 3002 3010 3023 3043 3054", "to_the_nearest_spectators_Å": ["Mo1–O(l) 2.06", "H3–O(l) 2.33", "H4–O(l) 2.57"], "structure_Å": "Mo1 0.00 0.00 1.65; C2 4.75 0.21 3.13; H3 5.56 -0.37 2.67; H4 4.86 1.27 2.86; H5 4.86 0.13 4.22; C6 3.38 -0.33 2.70; C7 3.21 -1.79 3.14; H8 3.23 -1.85 4.24; H9 2.25 -2.19 2.80; H10 4.02 -2.41 2.75; C11 2.32 0.54 3.40; H12 2.24 1.55 2.98; H13 1.32 0.04 3.40; H14 2.54 0.63 4.47; N15 3.26 -0.25 1.21; Mo(s) 1.81 -1.18 -0.05; Mo(s) 0.96 1.40 -0.13; Mo(s) -1.02 -1.25 -0.18; Mo(s) -1.77 1.31 0.03; Mo(s) 4.46 -1.17 -0.24; Mo(s) 3.66 1.39 -0.05; O(l) 0.33 -1.99 1.25; O(l) 5.71 -2.05 1.07; O(l) 4.05 3.00 1.13"}}, "doubts": ["Some of these results are doubtful; see the notes after them."], "notes_on_the_results": {"doubts": ["Mo((CH3)3CN)* on the clean face has a ligand that touches its Mo only by another atom than the usual N, which is 3.47 Å away.", "Mo((CH3)3CN)* on the clean face is 0.47 eV higher in rev-vdW-DF2 in the lowest pose found with no bond past the usual limit.", "Another path has a saddle in rev-vdW-DF2, at +0.83 eV from this top."]}, "run_times": ["a search for a fragment's layers with the learned potential PET-MAD (89 atoms): 1,288 s on 16 vCPUs (AMD EPYC).", "anneals by molecular dynamics, and relaxations with a learned potential, and not DFT (76 atoms): 125 s on one shared H100.", "relaxations with a learned potential, and not DFT (76 atoms): 2 s on one shared H100.", "rev-vdW-DF2 relaxation of a slab in our DFT code, 5 runs (76 atoms): 40 to 128 s each on 16 vCPUs (AMD EPYC).", "rev-vdW-DF2 single point on a slab in our DFT code, with a search for lower electronic states, 4 runs (76 to 91 atoms): 20 to 507 s each on 16 vCPUs (AMD EPYC).", "a search for a fragment's poses with the learned potential PET-MAD (79 atoms): 205 s on 16 vCPUs (AMD EPYC).", "a search for a step's saddles with the learned potential PET-MAD, 4 runs (79 to 91 atoms): 532 to 2,235 s each on 16 vCPUs (AMD EPYC).", "a search for a fragment's poses among spectators with the learned potential PET-MAD (91 atoms): 255 s on 16 vCPUs (AMD EPYC).", "rev-vdW-DF2 search for a saddle and its ends in our DFT code, with the learned potential PET-MAD choosing the steps, 2 runs (91 atoms): 717 to 2,460 s each on 16 vCPUs (AMD EPYC).", "r²SCAN+rVV10 single point on a slab in our DFT code, with a search for lower electronic states, 2 runs (76 to 91 atoms): 150 to 202 s each on 16 vCPUs (AMD EPYC).", "optB88-vdW single point on a slab in our DFT code, with a search for lower electronic states, 2 runs (76 to 91 atoms): 68 to 101 s each on 16 vCPUs (AMD EPYC, Intel Xeon).", "RPBE single point on a slab in our DFT code, with a search for lower electronic states, 2 runs (76 to 91 atoms): 35 to 64 s each on 16 vCPUs (AMD EPYC).", "rev-vdW-DF2 force constants of an adsorbate by finite differences in our DFT code, 3 runs (91 atoms): 502 to 703 s each on 16 vCPUs (AMD EPYC, Intel Xeon)."]}